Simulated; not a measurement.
{"formula": "Ge3TeSe2", "space_group": "P3m1", "property": "refractive index and optical absorption", "method": {"name": "r²SCAN+rVV10 by independent particles, moved to HSE06's gap, without excitons, local fields, phonons or spin–orbit coupling", "program": "dft", "known_error": "In our tests on 54 crystals with direct gaps over 1.2 eV, it missed the refractive index measured below the gap by 3% on average, while Abbe numbers were about a quarter too high, and absorption near the edge was often only half the measured."}, "notes": ["If p, d or f levels of Te form a band edge, spin–orbit coupling mixes them, which can shrink the spread between polarisations.", "The remaining notes are on the crystal's structure and ground state.", "Without spin–orbit coupling, a narrow gap in r²SCAN+rVV10 of a compound of Sb, Te, Hg or Tl can be too wide as well as too narrow.", "With spin–orbit coupling a gap in r²SCAN+rVV10 is usually too narrow, so it needn't be nearer the real one than the gap without."], "structure": {"cell": {"a": 4.007, "c": 10.456}, "sites": [["Ge", "1a", 0, 0, 0], ["Ge", "1b", "1/3", "2/3", 0.323], ["Ge", "1c", "2/3", "1/3", 0.6801], ["Te", "1a", 0, 0, 0.4702], ["Se", "1b", "1/3", "2/3", 0.8038], ["Se", "1c", "2/3", "1/3", 0.1246]], "relaxed_in": "r²SCAN+rVV10", "starting_structure": "a calculated one from the Open Quantum Materials Database"}, "values": {"refractive_index_at_long_wavelengths": 5.23, "electronic_permittivity": 27.4, "refractive_index_at_589_nm": 5.93, "refractive_index_at_589_nm_by_polarisation": {"across c": 6.05, "along c": 5.8}, "birefringence_at_long_wavelengths": 0.335, "birefringence_at_589_nm": 0.251, "abbe_number": null, "onset_of_direct_absorption_at_1_per_μm_eV": 0.85, "onset_above_band_gap_eV": 0.16, "onset_of_direct_absorption_at_10_per_μm_eV": 1.18, "direct_absorption_at_589_nm_per_μm": 74, "efficiency_of_an_ideal_solar_cell_0.5_μm_thick_by_direct_absorption_percent": 19.9}, "ground_state": {"method": "r²SCAN+rVV10", "program": "dft", "energy_above_hull_meV_per_atom": 55, "magnetic_order": "none"}, "notes_on_the_results": {"notes": ["Every transition is moved up by 0.19 eV, which makes the least direct gap 0.82 eV, as in HSE06. The band gap in HSE06 is 0.69 eV, and without phonons nothing is absorbed between the two.", "The transition across r²SCAN+rVV10's least direct gap, at L, is allowed: its Kane energy 2|p|²/m is 1.7 eV, as a mean over polarisations (0.39 across c and 4.4 along c).", "Some polarisation reaches 1 per μm at 0.82 eV, and at 0.95 eV all of them do, a spread of 0.13 eV. By axis, it is first reached at 0.95 eV across c and 0.82 eV along c.", "Up to 8 eV, the mean ε₂, smoothed, has a peak of 41 at 2.3 eV.", "Light of 589 nm lies above the direct gap, so the index there is the real part of a complex one, which we haven't tested and which can change fast with the wavelength. The mean index doesn't rise from 656 nm to 486, where it is 6.31 and 4.75, so it has no Abbe number.", "Sunlight (AM1.5G) offers 60.8 mA/cm² above the band gap of 0.69 eV, of which a film 500 nm thick on a mirror, with no reflection at its front, absorbs 52.1. With only the radiative loss of a perfect absorber with that gap, a film's efficiency would be 19.9%.", "Spin–orbit coupling, which is left out, narrows the band gap by 0.13 eV, but hardly changes the least direct one.", "The onsets share the error of HSE06's gap. In our tests on 27 semiconductors to which it gave under 1 eV, HSE06 missed the measured gap by 0.2 eV on average."]}, "run_times": {"this_property": ["HSE06 single point with band energies, 2 runs (6 atoms, 144 k-points): 58 s (bands at 1 k-point) and 67 s (bands at 5 k-points) on 16 vCPUs (AMD EPYC).", "r²SCAN+rVV10 single point with independent-particle optics, 2 runs (6 atoms, 243 k-points): 11 s (1 k-point for the optics, 10 empty bands) and 11 min (28 empty bands) on 4 vCPUs (AMD EPYC).", "Together these used 78 vCPU-minutes."]}}